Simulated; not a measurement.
{"formula": "Rb2Ga2Se3", "space_group": "C2/m", "property": "electric field gradients and quadrupole couplings", "method": {"name": "r²SCAN+rVV10", "program": "dft", "known_error": "In our tests on 74 crystals, 83 quadrupole couplings of various elements lay typically 10% from the measured ones, and within 25% four times in five, though small ones can be far off."}, "notes": ["The gradients are for atoms at rest. Vzz is the tensor's principal value of largest size. A coupling is the size of eQVzz/h, for the isotope's tabulated quadrupole moment Q (Stone, IAEA, INDC(NDS)-0833, 2021). A site's number counts its element's sites in the structure's order.", "The remaining notes are on the crystal's structure and ground state.", "The gap in r²SCAN+rVV10 is typically 20 to 30% too narrow, by our tests."], "caution": "Some of these results are doubtful; see the notes after them.", "structure": {"cell": {"a": 7.174, "b": 12.398, "c": 9.566, "beta": 104.29}, "sites": [["Rb", "2a", 0, 0, 0], ["Rb", "2d", 0, 0.5, 0.5], ["Rb", "4g", 0, 0.3497, 0], ["Ga", "8j", 0.0428, 0.1689, 0.6315], ["Se", "4i", 0.2104, 0, 0.7314], ["Se", "8j", 0.2347, 0.1837, 0.2573]], "relaxed_in": "r²SCAN+rVV10", "starting_structure": "a calculated one, made by putting other elements into a structure from the Materials Project or the Crystallography Open Database and relaxing it with the learned potential PET-OMat"}, "values": {"sites": {"Rb1": {"Vzz_1e21_V_per_m2": -7.93, "asymmetry": 0.21, "isotope": "87Rb", "quadrupole_coupling_size_MHz": 25.6, "highest_NQR_line_MHz": 12.9}, "Rb2": {"Vzz_1e21_V_per_m2": -2.92, "asymmetry": 0.46, "isotope": "87Rb", "quadrupole_coupling_size_MHz": 9.44, "highest_NQR_line_MHz": 4.88}, "Rb3": {"Vzz_1e21_V_per_m2": -6.64, "asymmetry": 0.08, "isotope": "87Rb", "quadrupole_coupling_size_MHz": 21.4, "highest_NQR_line_MHz": 10.7}, "Ga": {"Vzz_1e21_V_per_m2": -7.78, "asymmetry": 0.02, "Vzz_axis": "towards a neighbouring Ga", "isotope": "69Ga", "quadrupole_coupling_size_MHz": 32.2, "highest_NQR_line_MHz": 16.1}, "Se1": {"Vzz_1e21_V_per_m2": -21.7, "asymmetry": 0.88}, "Se2": {"Vzz_1e21_V_per_m2": -22.0, "asymmetry": 0.78}}}, "ground_state": {"method": "r²SCAN+rVV10", "program": "dft", "energy_above_hull_meV_per_atom": 11, "magnetic_order": "none"}, "notes_on_the_results": {"notes": ["Among the atoms of Ga, Vzz lies along 2 different directions.", "By Löwdin's projections, Ga's p orbital along the axis of Vzz holds 0.74 electrons, and the two across it 0.53 each on average. These counts move charge from anions to cations, so they compare only between sites with like neighbours, and to about 0.03 electron. In our tests such counts followed large changes of a gradient, but not always those of about 10%.", "Where the asymmetry is near 1, Vzz's sign and axis say little."]}, "run_times": {"this_property": ["r²SCAN+rVV10 single point with electric field gradients (14 atoms, 96 k-points): 12 s on 16 vCPUs (Intel Xeon).", "r²SCAN+rVV10 single point (14 atoms, 96 k-points): 19 s on 16 vCPUs (Intel Xeon).", "Together these used 8.3 vCPU-minutes."]}}